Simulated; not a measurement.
{"formula": "C17H16N2S3", "space_group": "P-1", "property": "band gap", "method": {"name": "HSE06, without phonons or spin–orbit coupling, but for the values that name the coupling", "program": "dft", "known_error": ""}, "structure": {"cell": {"a": 8.271, "b": 8.947, "c": 11.383, "alpha": 84.48, "beta": 89.52, "gamma": 69.27}, "sites": [["C", "2i", 0.0527, 0.1839, 0.0246], ["C", "2i", 0.0496, 0.5976, 0.8541], ["C", "2i", 0.0712, 0.254, 0.1249], ["C", "2i", 0.0856, 0.7395, 0.0545], ["C", "2i", 0.126, 0.0332, 0.7037], ["C", "2i", 0.1417, 0.1804, 0.6674], ["C", "2i", 0.1885, 0.5201, 0.9322], ["C", "2i", 0.2061, 0.5916, 0.0328], ["C", "2i", 0.2477, 0.9224, 0.7824], ["C", "2i", 0.2733, 0.3894, 0.3866], ["C", "2i", 0.2773, 0.2189, 0.7106], ["C", "2i", 0.2918, 0.6457, 0.4364], ["C", "2i", 0.3282, 0.9117, 0.4255], ["C", "2i", 0.3587, 0.5871, 0.249], ["C", "2i", 0.3796, 0.7298, 0.2621], ["C", "2i", 0.3861, 0.958, 0.8238], ["C", "2i", 0.3998, 0.1064, 0.7881], ["H", "2i", 0.0217, 0.0023, 0.6687], ["H", "2i", 0.0361, 0.5403, 0.7769], ["H", "2i", 0.0489, 0.2657, 0.6042], ["H", "2i", 0.0964, 0.7955, 0.1327], ["H", "2i", 0.1455, 0.0686, 0.0068], ["H", "2i", 0.1802, 0.193, 0.1855], ["H", "2i", 0.139, 0.4135, 0.4111], ["H", "2i", 0.2372, 0.8068, 0.8096], ["H", "2i", 0.2421, 0.0162, 0.3709], ["H", "2i", 0.2816, 0.4038, 0.9162], ["H", "2i", 0.2787, 0.9075, 0.5142], ["H", "2i", 0.2886, 0.3343, 0.6823], ["H", "2i", 0.3029, 0.3214, 0.31], ["H", "2i", 0.3577, 0.3219, 0.4614], ["H", "2i", 0.4565, 0.92, 0.4286], ["H", "2i", 0.4837, 0.8701, 0.8826], ["N", "2i", 0.3029, 0.5382, 0.3566], ["N", "2i", 0.3357, 0.766, 0.3765], ["S", "2i", 0.2326, 0.6338, 0.5769], ["S", "2i", 0.3914, 0.4837, 0.1252], ["S", "2i", 0.4219, 0.8567, 0.1521]], "relaxed_in": "r²SCAN+rVV10", "starting_structure": "a measured one from the Crystallography Open Database"}, "values": {"band_gap_eV": 3.75, "gap_type": "direct", "valence_top_at": "Γ", "conduction_bottom_at": "Γ", "least_direct_gap_eV": 3.75, "band_gap_with_spin_orbit_eV": 3.75}, "ground_state": {"method": "r²SCAN+rVV10", "program": "dft", "energy_above_hull_meV_per_atom": 187, "band_gap_eV": 3.02, "magnetic_order": "none"}, "notes_on_the_results": {"notes": ["Spin–orbit coupling doesn't change the gap in r²SCAN on this structure, and so is taken not to change HSE06's."]}, "run_times": {"this_property": ["HSE06 single point with band energies (76 atoms, 8 k-points, bands at 4 k-points): 36 s on 32 vCPUs (Intel Xeon).", "r²SCAN single point, 2 runs (76 atoms): 15 s (18 k-points) and 38 s (60 k-points) on 16 vCPUs (Intel Xeon).", "r²SCAN single point with band energies, 2 runs (76 atoms, 18 k-points): 9 s (bands at 15 k-points) and 65 s (bands at 94 k-points) on 16 vCPUs.", "r²SCAN+SOC single point with band energies (76 atoms, 18 k-points, with a search for the band edges over many further k-points): 64 s on 16 vCPUs (Intel Xeon).", "Together these used 70 vCPU-minutes.", "Of these, the runs added for a study of the band edges with spin–orbit coupling (methods run: r²SCAN, r²SCAN+SOC) used 51 vCPU-minutes.", "A calculation may also rest on runs that weren't added for it."]}}